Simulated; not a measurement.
{"series": "Ni(iPr-amd)2* + H* → Ni(iPr-amd)* + HiPr-amd* (HiPr-amd is N,N'-diisopropylacetamidine, C8H18N2) (iPr-amd is N,N'-diisopropylacetamidinate, C8H17N2), on the clean faces of conductors", "what_changes": "the face", "about": "These values are gathered from the members' own records, and the series may have further members that aren't given here. A pair of members is compared in the methods that have both. The methods disagree on it if two put it in opposite orders, each by more than any stated margin, and it's otherwise too close to tell if one is within that margin. Signs are counted likewise. A percentage is null where the mean size is within the margin. Agreement between methods doesn't show that they're right.", "quantities": [{"quantity": "the reaction's energy, in eV", "methods_and_checks": ["Plane-wave PAW DFT. rev-vdW-DF2 made the structures and vibrations, from starts that learned potentials proposed, and r²SCAN+rVV10, optB88-vdW and RPBE are single points on those structures. optB88-vdW is close kin to rev-vdW-DF2, so their agreement shows little, and RPBE has no dispersion, so it binds large fragments too weakly. A star marks what is adsorbed. Each fragment is alone in its cell on a clean face, where a film that grows is crowded and rough. Energies are electronic, with no zero-point energy unless they say so. Against 9 binding energies of H, O and small molecules on Ru, Rh and Ir, derived from measurements, the mean absolute error was 0.33 eV (29% of the mean size) in rev-vdW-DF2, 0.49 (43%) in r²SCAN+rVV10, 0.33 (29%) in optB88-vdW and 0.29 (25%) in RPBE. In rev-vdW-DF2, all of them were too strong. RPBE's error is mostly that of NH₃ and two alkanes, which it binds too weakly or not at all. In rev-vdW-DF2, 7 differences between them of over 0.2 eV (0.61 on average) were 25% off, and 100% had the right sign. So rev-vdW-DF2 missed our pass mark (0.2 eV and 25%, with differences under 50% off and 85% right in sign). Trends between faces are barely tested. No measured case had a halogen, a precursor or a large ligand, or was on Mo or a compound. In all 26 whole reactions that were checked against tabulated enthalpies (of metal halides, carbonyls and RuO₄), all four methods put the way from the gaseous precursor to the film too far uphill, by a mean 1.6 to 1.9 eV a molecule (47% to 57% of the mean size). Their spread doesn't show this error, and how it's shared among the steps is unknown."], "members": [{"member": "NiAl(100)", "note": "Ni(iPr-amd)2* is taken as it lands from the gas, with no full bond from its Ni to the slab. A form with one may be much lower, and may be the one in which it lands on another face. ", "rev-vdW-DF2": -5.38, "r²SCAN+rVV10": -5.71, "optB88-vdW": -5.19, "RPBE": -3.87}, {"member": "NiAl(110)", "rev-vdW-DF2": -1.22, "r²SCAN+rVV10": -0.97, "optB88-vdW": -1.18, "RPBE": -2.15}, {"member": "NiSi(010)", "rev-vdW-DF2": -1.85, "r²SCAN+rVV10": -1.99, "optB88-vdW": -1.57}, {"member": "NiSi(111)", "rev-vdW-DF2": -2.32, "r²SCAN+rVV10": -2.43, "optB88-vdW": -2.08, "RPBE": -2.68}, {"member": "NiSi₂(111)", "rev-vdW-DF2": -1.7, "r²SCAN+rVV10": -1.75, "optB88-vdW": -1.46, "RPBE": -2.35}, {"member": "Ni₂Al₃(10-11)", "rev-vdW-DF2": -0.66, "r²SCAN+rVV10": -0.71, "optB88-vdW": -0.56, "RPBE": -0.92}, {"member": "δ-Ni₂Si(100)", "note": "Ni(iPr-amd)2* is taken as it lands from the gas, with no full bond from its Ni to the slab. A form with one may be much lower, and may be the one in which it lands on another face.", "rev-vdW-DF2": -1.86, "r²SCAN+rVV10": -1.86, "optB88-vdW": -1.7, "RPBE": -1.98}]}, {"quantity": "the barrier, as the rise from the reactants to the highest of them, the top and the products, in eV", "methods_and_checks": ["Plane-wave PAW DFT. rev-vdW-DF2 made the structures and vibrations, from starts that learned potentials proposed, and r²SCAN+rVV10, optB88-vdW and RPBE are single points on those structures. optB88-vdW is close kin to rev-vdW-DF2, so their agreement shows little, and RPBE has no dispersion, so it binds large fragments too weakly. A star marks what is adsorbed. Each fragment is alone in its cell on a clean face, where a film that grows is crowded and rough. Energies are electronic, with no zero-point energy unless they say so. Against 15 barriers of small molecules on Ru, Rh, Ir and NiAl, derived from measurements (three are those of functionals that match molecular beams, one of them RPBE), the mean absolute error was 0.41 eV (46% of the mean size) in rev-vdW-DF2, 0.50 (55%) in r²SCAN+rVV10, 0.35 (39%) in optB88-vdW and 0.16 (18%) in RPBE. On average rev-vdW-DF2 put the 7 from the gas 0.56 eV (77%) too low, the 5 splittings on the surface 0.29 eV (31%) too low and the 3 recombinations 0.28 eV (22%) too high. In rev-vdW-DF2, 29 differences between them of over 0.2 eV (0.87 on average) were 58% off, and 86% had the right sign. So rev-vdW-DF2 missed our pass mark (0.2 eV and 25%, with differences under 50% off and 85% right in sign). RPBE met it. Trends between faces are barely tested. No measured case had a halogen, a precursor or a large ligand, or was on Mo or a silicide. In all 26 whole reactions that were checked against tabulated enthalpies (of metal halides, carbonyls and RuO₄), all four methods put the way from the gaseous precursor to the film too far uphill, by a mean 1.6 to 1.9 eV a molecule (47% to 57% of the mean size). Their spread doesn't show this error, and how it's shared among the steps is unknown."], "members": [{"member": "NiAl(100)", "note": "On the lowest proposed path DFT couldn't converge this step's saddle, so the barrier is only an estimate, which may be too high or too low. Ni(iPr-amd)2* is taken as it lands from the gas, with no full bond from its Ni to the slab. A form with one may be much lower, and may be the one in which it lands on another face. The minimum just before the top, with the reactants side by side, lies 1.84 eV below them apart, so the barrier from there is that much higher.", "rev-vdW-DF2": 0.0, "r²SCAN+rVV10": 0.0, "optB88-vdW": 0.0, "RPBE": 1.19}, {"member": "NiAl(110)", "rev-vdW-DF2": 0.49, "r²SCAN+rVV10": 0.64, "optB88-vdW": 0.55, "RPBE": 0.6}, {"member": "NiSi(010)", "note": "On the lowest proposed path DFT couldn't converge this step's saddle, so the barrier is only an estimate, which may be too high or too low. The top moves distant atoms of the slab by up to 0.45 Å, so its energy may include a change of the face itself. ", "rev-vdW-DF2": 0.66, "r²SCAN+rVV10": 0.66, "optB88-vdW": 0.96}, {"member": "NiSi(111)", "note": "The top moves an atom of the slab by 0.97 Å, so it doesn't simply lie on the face as that was cut.", "rev-vdW-DF2": 1.08, "r²SCAN+rVV10": 1.28, "optB88-vdW": 1.1, "RPBE": 0.8}, {"member": "NiSi₂(111)", "note": "On the lowest proposed path DFT couldn't converge this step's saddle, so the barrier is only an estimate, which may be too high or too low. ", "rev-vdW-DF2": 1.75, "r²SCAN+rVV10": 1.61, "optB88-vdW": 1.73, "RPBE": 1.82}, {"member": "Ni₂Al₃(10-11)", "rev-vdW-DF2": 1.76, "r²SCAN+rVV10": 1.87, "optB88-vdW": 1.85, "RPBE": 1.63}, {"member": "δ-Ni₂Si(100)", "note": "On the lowest proposed path DFT couldn't converge this step's saddle, so the barrier is only an estimate, which may be too high or too low. Ni(iPr-amd)2* is taken as it lands from the gas, with no full bond from its Ni to the slab. A form with one may be much lower, and may be the one in which it lands on another face.", "r²SCAN+rVV10": 1.45, "optB88-vdW": 1.45, "RPBE": 1.58}]}]}